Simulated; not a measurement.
{"formula": "Ca3NiMnO6", "space_group": "R-3c", "property": "quasiparticle band gap", "method": {"name": "G₀W₀ from r²SCAN, without phonons or spin–orbit coupling, but for the values that name the coupling", "program": "VASP 6.6.1", "known_error": "In our tests on 16 magnetic insulators of 3d metals, G₀W₀ from r²SCAN missed the measured gap, mostly an optical one, by 0.35 eV on average and by 1.1 at worst, and was usually too narrow."}, "notes": ["The least direct gap is taken within one spin.", "Excitations within a partly filled d shell can absorb light far below this gap.", "VASP gives the quasiparticle levels, in the ground state's magnetic order, and our own scripts extrapolate them in k-points and basis and interpolate them between k-points.", "Coordinates of k are in the reciprocal axes of the conventional cell.", "The remaining notes are on the crystal's structure and ground state.", "r²SCAN+U can choose the wrong magnetic order, or give one to a crystal that really has none."], "caution": "Some of these results are doubtful; see the notes after them.", "structure": {"cell": {"a": 9.104, "c": 10.544}, "sites": [["Ca", "18e", 0.362, 0, 0.25], ["Ni", "6a", 0, 0, 0.25], ["Mn", "6b", 0, 0, 0], ["O", "36f", 0.0302, 0.1799, 0.3916]], "relaxed_in": "r²SCAN+U (U = 2.4 eV on Ni and 1.7 eV on Mn)", "starting_structure": "a calculated one from the Materials Project"}, "values": {"band_gap_eV": 3.63, "gap_type": "between opposite spins", "valence_top_at": "zone-boundary point k = (0.5, 0.5, 0)", "conduction_bottom_at": "zone-boundary point k = (0.5, 0.5, 0)", "least_direct_gap_eV": 3.84, "least_direct_gap_at": "zone-boundary point k = (0.5, 0.5, 0)", "numerical_error_eV": 0.09, "band_gap_with_spin_orbit_eV": 3.61, "band_gap_in_r²SCAN_eV": 2.26, "distance_between_the_two_spins'_valence_tops_eV": 0.46, "distance_between_the_two_spins'_conduction_bottoms_eV": 0.13, "quasiparticle_weight_at_valence_top": 0.69, "quasiparticle_weight_at_conduction_bottom": 0.71}, "ground_state": {"method": "r²SCAN+U", "program": "our DFT code", "energy_above_hull_meV_per_atom": 2, "band_gap_eV": 2.95, "magnetic_order": "ferrimagnetic", "kind_of_order_is_decided_in_this_method": false}, "notes_on_the_results": {"notes": ["The d orbitals of Mn and Ni are filled as in the ground state, but neither r²SCAN nor G₀W₀ has a U.", "The valence top is in the majority spin, and the conduction bottom in the other.", "The valence top of the majority spin lies 0.46 eV above the other spin's, and the conduction bottom of the minority spin lies 0.13 eV below the other spin's. The two bottoms lie 0.31 eV apart in r²SCAN+U (with the other spin's lower) and 0.09 eV apart in r²SCAN.", "By their charge within the atoms' spheres, the states at the top are 50% Ni d and 32% O p, and those at the bottom 73% Mn d. Those at the other spin's bottom are 47% Ni d, 21% Mn d and 18% O p. In these runs r²SCAN's own gap is 2.26 eV. The electrons' permittivity ε∞, in the RPA on r²SCAN's orbitals, is 4.5 on the finest mesh. The quasiparticles' weights Z are 0.69 at the top and 0.71 at the bottom.", "Convergence: meshes of 4 and 8 k-points, with the screening and the empty bands cut off at 100 eV, put the two edge states 4.03 eV apart. Extrapolating the mesh changes that by 0.00 eV, and extrapolating the basis by −0.41 eV. These steps are numerical, and only their sum is G₀W₀'s gap. The basis's effect was found on a coarse mesh, with cutoffs of up to 340 eV, and carried to these states by a fit on their orbitals. The gap's numerical error is about ±0.09 eV, mostly from the basis. The error of the conduction bottoms' distance is about ±0.07 eV.", "With spin–orbit coupling and the spins along c, the gap is 3.61 eV and the two spins' conduction bottoms lie 0.14 eV apart. The shifts are those of like states in self-consistent r²SCAN+U, at the edges' k-points and others near them in energy. That run has a U of 4 eV, starts from the collinear filling of the d orbitals, and tries no other.", "The remaining notes are on the crystal's structure and ground state.", "The magnetic order is undecided, since the lowest states are too close to rank with confidence.", "The gap depends on the order: in r²SCAN+U and on the same k-points, another state, with opposed spins and no net moment, has a gap that is 0.09 eV wider."]}, "run_times": {"this_property": ["VASP, G₀W₀@r²SCAN quasiparticle energies with ground states in r²SCAN+U and r²SCAN, 3 runs (22 atoms, 672 bands, 100 eV screening cutoff, spin-polarised): from 3.1 min (1 k-point) to 19 min (2×2×2 k-mesh) on 16 vCPUs, summing to 28 min.", "VASP, G₀W₀@r²SCAN quasiparticle energies with ground states in r²SCAN+U and r²SCAN, 2 runs (22 atoms, 1 k-point, spin-polarised): 29 min (2,496 bands, 260 eV screening cutoff) and 37 min (3,680 bands, 340 eV screening cutoff) on 32 vCPUs.", "VASP, r²SCAN+U band energies with and without spin–orbit coupling, including ground states in r²SCAN+U and r²SCAN (22 atoms, 1 k-point, spin-polarised): 13 min on 16 vCPUs (AMD EPYC).", "Together these used 46 vCPU-hours."]}}